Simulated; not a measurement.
{"formula": "La3AlO6", "space_group": "Cmc2_1", "property": "effective masses", "method": {"name": "r²SCAN without spin–orbit coupling or phonons, as the bare bands' conductivity masses, averaged over each edge's carriers at 300 K", "program": "The DFT code and BoltzTraP2 26.3.1"}, "notes": ["A carrier's mass is the harmonic mean over directions.", "The distance to the next band is the least at one k-point, among the states within 0.1 eV of the edge.", "A density-of-states mass gives the effective density of states at 300 K, and can lie under the conductivity mass where a band isn't parabolic.", "Coordinates of k are in the reciprocal axes of the conventional cell.", "The remaining notes are on the crystal's structure and ground state.", "The gap in r²SCAN is typically 20 to 30% too narrow, by our tests."], "caution": "Some of these results are doubtful; see the notes after them.", "structure": {"cell": {"a": 9.367, "b": 11.781, "c": 5.637}, "sites": [["La", "4a", 0, 0.1062, 0], ["La", "8b", 0.1929, 0.3924, 0.0356], ["Al", "4a", 0, 0.307, 0.5763], ["O", "4a", 0, 0.2876, 0.2642], ["O", "4a", 0, 0.4487, 0.6876], ["O", "8b", 0.147, 0.2418, 0.7259], ["O", "8b", 0.159, 0.0107, 0.2714]], "relaxed_in": "r²SCAN", "starting_structure": "a calculated one from the Materials Project"}, "values": {"electron_mass_mₑ": 2.8, "electron_masses_by_direction_mₑ": {"along a": 1.6, "along b": 4.1, "along c": 4.9}, "electron_density_of_states_mass_mₑ": 2.2, "effective_density_of_conduction_states_at_300_K_per_cm3": 8.4e+19, "conduction_bottom_at": "Γ", "distance_to_the_next_conduction_band_eV": 0.18, "hole_mass_mₑ": 3.2, "hole_masses_by_direction_mₑ": {"along c": 1.9, "along b": 4.9, "along a": 5.2}, "hole_density_of_states_mass_mₑ": 5.6, "effective_density_of_valence_states_at_300_K_per_cm3": 3.4e+20, "valence_top_at": "zone-boundary point k = (0, 1, 0)", "distance_to_the_next_valence_band_eV": 0.01}, "ground_state": {"method": "r²SCAN", "program": "dft", "energy_above_hull_meV_per_atom": 22, "magnetic_order": "none"}, "notes_on_the_results": {"notes": ["The valence band comes within 0.02 eV of its top at Γ too.", "HSE06 puts a band edge in another valley, so the masses may differ from these."], "on_the_method": {"known_error": "We have no test on bands as narrow as its holes', whose masses depend strongly on the functional, and whose real carriers often hop as small polarons, while in our tests the electrons' masses of 12 semiconductors were 8% off HSE06's."}}, "run_times": {"this_property": ["r²SCAN single point with band energies, 5 runs (20 atoms, 32 k-points): from 21 s (bands at 42 k-points) to 81 s (bands at 320 k-points) on 16 vCPUs, summing to 5.1 min.", "BoltzTraP2, band interpolation and Boltzmann transport (20 atoms, 10 bands, 502 irreducible k-points): 5 s on 4 vCPUs (AMD EPYC).", "Together these used 81 vCPU-minutes."]}}